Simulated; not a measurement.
{"material": "amorphous Ho₀.₆Al₀.₄O₁.₅ on GaN", "family": "amorphous insulators on GaN and silicon carbide", "design": {"channel": "GaN", "host": "Ho", "guest": "Al", "share": 0.4, "nitrogen": 0}, "what": "one cell of amorphous Ho₀.₆Al₀.₄O₁.₅", "formula": "Al17Ho25O63", "method": "Quenched from the melt with the learned potential PET-MAD, which also gave the vibrations, and relaxed with its cell in r²SCAN (our DFT code). The gap with vibrations is from one snapshot, so its difference from the gap at rest is noisy. A gap is at Γ. It passes over one filled level for every 20 anions, and up to as many empty ones that are spread over fewer than ten atoms. The optical permittivity is from r²SCAN in VASP.", "check_against_measurements": {"summary": "Barriers for holes were compared with 18 photoemission values from three groups, mostly of simple oxides on GaN. A change of insulator within one group's values was 0.63 eV off, against 1.03 eV for predicting no change, but among the metal oxides alone it was hardly better than predicting no change. Barriers for electrons failed the same check (1.6 eV off, no better than no change), and oxynitrides, the interface's own dipole and the other properties are unchecked.", "properties": {"barrier for holes": {"bar": "missed, with an error in a change of 0.63 eV, where 0.5 was allowed and predicting no change gives 1.03", "least_change_taken_as_resolved": "0.65 eV"}}, "failed": {"barrier for electrons": "an error in a change of 1.63 eV, against a bar of 0.50 and 1.60 for predicting no change"}}, "known_limit": "Against 12 measured cases on GaN and SiC, ten of this method's conduction edges were within about 0.8 eV, as often high as low. MgO's was about 3 eV too low, and that of an oxide of Al and Ti 1.5 eV too high. So a change in the barrier for electrons between insulators was no better than predicting none. Where our DFT code holds a lanthanide's 4f shell in the core, it uses pslibrary's PAW files with an added f projector. That projector was set by agreement with VASP, so a repeat in VASP isn't wholly independent.", "caveats": ["The learned potential treated Ho as Y. DFT has Ho with its 4f shell in the core, so the edges leave out any 4f levels.", "By our own rule, a cell is partly crystallised if its cations' strongest Bragg peak is over half a perfect crystal's. Glassy ones have 0.15 to 0.4 of it, and some lie between.", "The hybrid's gaps of these glasses can miss those of real films by about 2 eV either way. Silica's is 9.9 eV against a measured 8.9 (Afanas'ev and Stesmans, 2000), and MgO's barriers on GaN are 2.3 eV for holes and 0.1 for electrons, against a measured 1.2 and 2.8 (Supardan and colleagues, 2019)."], "quench_ps": 13.8, "partly_crystallised": false, "density_g_cm3": 6.693, "optical_permittivity_zz": 3.451, "gap_ev": {"r2scan": 4.115, "hse06": 5.13, "dielectric_dependent_pbe0": 6.234, "dielectric_dependent_pbe0_with_vibrations": 5.861}, "cations": {"Al": {"anions_around": 4.294, "median_bond_angstrom": 1.782}, "Ho": {"anions_around": 6.48, "median_bond_angstrom": 2.302}}, "largest_force_left_ev_angstrom": 0.034, "structure_from_learned_potential": {"lattice_angstrom": [[11.224, 0.0, 0.0], [0.0, 11.224, 0.0], [0.0, 0.0, 11.224]], "sites_fractional": [["Al", 0.1371, 0.3879, 0.9474], ["O", 0.8714, 0.8518, 0.6968], ["O", 0.8257, 0.4955, 0.3009], ["Al", 0.4671, 0.7682, 0.7742], ["Ho", 0.3164, 0.9885, 0.5905], ["O", 0.1464, 0.5636, 0.5412], ["O", 0.2587, 0.3417, 0.5153], ["Ho", 0.2868, 0.6196, 0.9321], ["O", 0.1867, 0.7094, 0.7543], ["O", 0.6287, 0.1382, 0.662], ["O", 0.8016, 0.0838, 0.9434], ["O", 0.4826, 0.4506, 0.4701], ["O", 0.8108, 0.3449, 0.7723], ["O", 0.5634, 0.9442, 0.3821], ["Ho", 0.4691, 0.9043, 0.0022], ["Al", 0.328, 0.7666, 0.2513], ["Ho", 0.9778, 0.5148, 0.4432], ["O", 0.9066, 0.1103, 0.714], ["Al", 0.5129, 0.6556, 0.1799], ["Ho", 0.8166, 0.2381, 0.5967], ["O", 0.3384, 0.4383, 0.2301], ["Al", 0.1999, 0.4088, 0.1688], ["Ho", 0.434, 0.2823, 0.5663], ["Ho", 0.8996, 0.3556, 0.174], ["O", 0.1177, 0.2654, 0.8187], ["O", 0.1948, 0.8326, 0.5402], ["O", 0.0358, 0.8731, 0.1811], ["Ho", 0.8331, 0.796, 0.5152], ["O", 0.1574, 0.0813, 0.5266], ["O", 0.4429, 0.8491, 0.6425], ["O", 0.2056, 0.4716, 0.8335], ["O", 0.0949, 0.4133, 0.2867], ["Al", 0.6151, 0.0403, 0.5108], ["Al", 0.7127, 0.3662, 0.8915], ["O", 0.8869, 0.6185, 0.5708], ["Ho", 0.932, 0.2166, 0.8866], ["O", 0.9587, 0.9286, 0.4731], ["O", 0.6725, 0.9078, 0.5806], ["O", 0.3647, 0.6371, 0.5579], ["Ho", 0.25, 0.1304, 0.866], ["Al", 0.9212, 0.7802, 0.8251], ["O", 0.3071, 0.9121, 0.2986], ["Al", 0.1974, 0.1406, 0.1086], ["Ho", 0.7666, 0.532, 0.6831], ["Ho", 0.1159, 0.2271, 0.4075], ["Ho", 0.0644, 0.6837, 0.1368], ["O", 0.3519, 0.8189, 0.8734], ["Al", 0.8106, 0.1419, 0.3088], ["O", 0.3899, 0.1669, 0.7314], ["O", 0.4823, 0.4109, 0.7038], ["Ho", 0.6516, 0.4142, 0.3542], ["Ho", 0.725, 0.9622, 0.7912], ["Al", 0.1864, 0.8367, 0.85], ["Ho", 0.1029, 0.8668, 0.3634], ["O", 0.0337, 0.8869, 0.8515], ["O", 0.5746, 0.2899, 0.8818], ["O", 0.4513, 0.6918, 0.323], ["O", 0.4455, 0.61, 0.7872], ["O", 0.1638, 0.5171, 0.0618], ["O", 0.5665, 0.5092, 0.1876], ["O", 0.9949, 0.3638, 0.0056], ["O", 0.8661, 0.6352, 0.8308], ["O", 0.5948, 0.807, 0.8576], ["O", 0.2279, 0.1568, 0.2599], ["O", 0.5584, 0.0497, 0.8934], ["O", 0.7999, 0.0335, 0.1941], ["O", 0.7365, 0.3999, 0.5272], ["O", 0.6116, 0.7576, 0.1128], ["Ho", 0.6509, 0.1629, 0.067], ["O", 0.8223, 0.844, 0.9358], ["O", 0.0725, 0.107, 0.015], ["Ho", 0.9407, 0.965, 0.0438], ["Ho", 0.7278, 0.6779, 0.9685], ["O", 0.4597, 0.1109, 0.4792], ["O", 0.6113, 0.6316, 0.6064], ["Ho", 0.3017, 0.5235, 0.4036], ["O", 0.7294, 0.2644, 0.2507], ["O", 0.2026, 0.6849, 0.2921], ["O", 0.7186, 0.7327, 0.3513], ["O", 0.8597, 0.6582, 0.1197], ["O", 0.9626, 0.6937, 0.3443], ["O", 0.2202, 0.2934, 0.0557], ["O", 0.5488, 0.0078, 0.1468], ["Al", 0.2192, 0.6927, 0.6054], ["Ho", 0.1437, 0.3983, 0.6657], ["O", 0.4967, 0.255, 0.1641], ["O", 0.3136, 0.0555, 0.0387], ["Ho", 0.4162, 0.0772, 0.2737], ["O", 0.2135, 0.9778, 0.7599], ["Al", 0.4795, 0.5462, 0.6203], ["O", 0.772, 0.3179, 0.023], ["Al", 0.8293, 0.6511, 0.2719], ["Al", 0.4575, 0.4018, 0.1315], ["Ho", 0.5373, 0.7722, 0.4889], ["Al", 0.5008, 0.4645, 0.8518], ["O", 0.7412, 0.118, 0.4474], ["O", 0.4265, 0.4655, 0.9891], ["O", 0.9521, 0.2052, 0.3019], ["O", 0.3844, 0.7226, 0.1084], ["Al", 0.5375, 0.1649, 0.7907], ["O", 0.9972, 0.3373, 0.5469], ["O", 0.1568, 0.7537, 0.987], ["Ho", 0.6759, 0.8933, 0.2383], ["Ho", 0.0296, 0.9776, 0.6521], ["O", 0.6542, 0.5103, 0.8726]]}, "structure_after_r2scan": {"lattice_angstrom": [[11.338, 0.105, 0.069], [0.105, 11.155, -0.139], [0.069, -0.139, 10.968]], "sites_fractional": [["Al", 0.1339, 0.3933, 0.9447], ["O", 0.8783, 0.8538, 0.6947], ["O", 0.8214, 0.4907, 0.2979], ["Al", 0.4673, 0.7669, 0.7731], ["Ho", 0.3185, 0.9876, 0.5919], ["O", 0.1429, 0.568, 0.5379], ["O", 0.2531, 0.3422, 0.5175], ["Ho", 0.2852, 0.6229, 0.9351], ["O", 0.1807, 0.7128, 0.7592], ["O", 0.6342, 0.1293, 0.6649], ["O", 0.8042, 0.0821, 0.9338], ["O", 0.4777, 0.4479, 0.4687], ["O", 0.8113, 0.3436, 0.7699], ["O", 0.5645, 0.9407, 0.3837], ["Ho", 0.4658, 0.9074, 0.0029], ["Al", 0.3281, 0.7669, 0.2514], ["Ho", 0.9785, 0.5166, 0.4387], ["O", 0.9264, 0.1212, 0.7055], ["Al", 0.5126, 0.6527, 0.1787], ["Ho", 0.8203, 0.2353, 0.593], ["O", 0.3336, 0.4349, 0.2317], ["Al", 0.1975, 0.4089, 0.1676], ["Ho", 0.4259, 0.2837, 0.566], ["Ho", 0.9014, 0.3493, 0.1749], ["O", 0.1173, 0.2712, 0.8152], ["O", 0.197, 0.8352, 0.5423], ["O", 0.0325, 0.8823, 0.1897], ["Ho", 0.8405, 0.7967, 0.5094], ["O", 0.1616, 0.0693, 0.5071], ["O", 0.4461, 0.8506, 0.6406], ["O", 0.205, 0.4763, 0.8318], ["O", 0.0893, 0.4074, 0.2843], ["Al", 0.618, 0.0367, 0.5141], ["Al", 0.7142, 0.3648, 0.8934], ["O", 0.8787, 0.6167, 0.5672], ["Ho", 0.9336, 0.2179, 0.8843], ["O", 0.9626, 0.9304, 0.4732], ["O", 0.6771, 0.9008, 0.5807], ["O", 0.3605, 0.6346, 0.5655], ["Ho", 0.2518, 0.1419, 0.865], ["Al", 0.9239, 0.7783, 0.8234], ["O", 0.3158, 0.9167, 0.2961], ["Al", 0.195, 0.1388, 0.1082], ["Ho", 0.762, 0.5287, 0.6795], ["Ho", 0.1134, 0.2289, 0.4087], ["Ho", 0.0619, 0.6916, 0.148], ["O", 0.3503, 0.821, 0.8723], ["Al", 0.8127, 0.1367, 0.3072], ["O", 0.3932, 0.1664, 0.7323], ["O", 0.4851, 0.4078, 0.7045], ["Ho", 0.6502, 0.4091, 0.3524], ["Ho", 0.7204, 0.9541, 0.792], ["Al", 0.1864, 0.8426, 0.8577], ["Ho", 0.118, 0.8982, 0.366], ["O", 0.0323, 0.8882, 0.8568], ["O", 0.5784, 0.2896, 0.8851], ["O", 0.4472, 0.6885, 0.3259], ["O", 0.446, 0.6094, 0.7919], ["O", 0.1628, 0.5212, 0.0648], ["O", 0.5642, 0.5047, 0.1885], ["O", 0.993, 0.3715, 0.0037], ["O", 0.8666, 0.6342, 0.8245], ["O", 0.5934, 0.8073, 0.8576], ["O", 0.2285, 0.1562, 0.261], ["O", 0.5593, 0.0497, 0.8976], ["O", 0.7977, 0.0307, 0.1863], ["O", 0.7306, 0.3938, 0.527], ["O", 0.61, 0.7544, 0.1141], ["Ho", 0.6555, 0.1588, 0.0665], ["O", 0.8208, 0.8434, 0.9356], ["O", 0.0677, 0.1105, 0.0183], ["Ho", 0.9416, 0.9656, 0.0414], ["Ho", 0.7303, 0.6789, 0.9667], ["O", 0.4613, 0.1112, 0.4816], ["O", 0.6073, 0.6272, 0.6073], ["Ho", 0.3014, 0.5278, 0.4055], ["O", 0.7324, 0.2598, 0.2498], ["O", 0.2011, 0.6944, 0.2957], ["O", 0.7158, 0.7319, 0.3524], ["O", 0.8587, 0.6627, 0.1163], ["O", 0.9565, 0.6868, 0.3408], ["O", 0.2173, 0.2916, 0.0504], ["O", 0.5508, 0.0079, 0.1486], ["Al", 0.216, 0.695, 0.6074], ["Ho", 0.1353, 0.4066, 0.6646], ["O", 0.4991, 0.2531, 0.17], ["O", 0.3113, 0.0541, 0.0329], ["Ho", 0.4194, 0.0805, 0.2774], ["O", 0.212, 0.9841, 0.7621], ["Al", 0.4776, 0.5432, 0.621], ["O", 0.777, 0.3118, 0.0225], ["Al", 0.8247, 0.646, 0.2692], ["Al", 0.4556, 0.3987, 0.1336], ["Ho", 0.5459, 0.7698, 0.4869], ["Al", 0.5029, 0.4643, 0.8554], ["O", 0.7421, 0.1103, 0.4462], ["O", 0.4218, 0.4629, 0.9911], ["O", 0.9524, 0.1987, 0.3051], ["O", 0.3866, 0.7194, 0.1059], ["Al", 0.5395, 0.1634, 0.7923], ["O", 0.9935, 0.3413, 0.5448], ["O", 0.1602, 0.7626, 0.9983], ["Ho", 0.6769, 0.8921, 0.2358], ["Ho", 0.0338, 0.9736, 0.6537], ["O", 0.6544, 0.5101, 0.8766]]}, "run_times": ["r²SCAN and HSE06 on the channel's crystal in our DFT code (4 atoms): 11 s on 16 vCPUs (Intel Xeon).", "melt, quench and vibrations of the glass with PET-MAD, 6 runs (105 atoms): 2,509 to 5,559 s each on 4 vCPUs (AMD EPYC).", "r²SCAN relaxation of the glass in our DFT code, 6 runs (105 atoms): 148 to 268 s each on 16 vCPUs (AMD EPYC, Intel Xeon).", "levels of the glass in our DFT code, once with HSE06 and twice with dielectric-dependent PBE0, 6 runs (105 atoms): 164 to 646 s each on 16 vCPUs (AMD EPYC, Intel Xeon).", "melt and quench of the insulator on the channel with PET-MAD, 10 runs (287 atoms): 1,121 to 1,244 s each on 16 vCPUs (AMD EPYC).", "r²SCAN relaxation of the stack in our DFT code, 10 runs (377 atoms): 334 to 867 s each on 16 vCPUs (AMD EPYC, Intel Xeon)."]}